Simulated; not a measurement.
{"step": "Al(CH3CH(CH2)CH3)(Cp)* → Al(Cp)* + CH3CH(CH2)CH3*", "abbreviations": {"CH3CH(CH2)CH3": "isobutyl, C4H9", "Cp": "cyclopentadienyl, C5H5"}, "face": "D0₂₃-ZrAl₃(110)", "about": "Part of a network of reactions for the thermal atomic layer deposition of ZrAl3 on itself. The slab was cut from the crystal at rev-vdW-DF2's lattice (a = 4.007, c = 17.296 Å), and is 8.6 Å thick, with its lowest 57% of atoms held and Al outermost. In rev-vdW-DF2 it had the lowest surface energy of 26 endings of 5 low-index faces that aren't polar, each in its smallest cell, at chemical potentials midway between those of the film's equilibria with its two neighbouring solids. In rev-vdW-DF2's tests of this slab with Cl, CO and an adatom, a finer k-mesh than the energies' moved an energy of adsorption by up to 0.03 eV (1.9%), a wider cell (where the site was the same) by 0.01 eV (0.7%), and more held layers by 0.05 eV (3.6%), where the percentages are of those energies' mean size. The film is taken to be this form of the crystal, though it may grow in another, or be amorphous.", "method": "Plane-wave PAW DFT in our DFT code. rev-vdW-DF2 made the structures and vibrations, from starts that learned potentials proposed, and r²SCAN+rVV10, optB88-vdW and RPBE are single points on those structures. optB88-vdW is close kin to rev-vdW-DF2, so their agreement shows little, and RPBE has no dispersion, so it binds large fragments too weakly. A star marks what is adsorbed. Each fragment is alone in its cell on a clean face, where a film that grows is crowded and rough. Energies are electronic, with no zero-point energy unless they say so. The slab is Al110Zr30, with its lowest 80 atoms held, in a cell of 2.45 nm² by 27.5 Å, with a dipole correction. Its k-mesh is 2×2 shifted for structures and 2×2 shifted for energies, which are extrapolated from a Gaussian smearing of 0.2 eV. Each energy had a search for lower electronic states. rev-vdW-DF2's also tested for a magnet, and the other methods have spin only where it found one. Wavenumbers are with the slab held still, so by the reduced mass the stretch of a bond to one of its atoms is too low, by up to about half where that atom is much the lighter. Reactants and products are each at their lowest found, and apart, from runs that aren't among those timed here. Atoms count as bonded within 1.22 times the sum of their covalent radii plus 0.1 Å, and hollows of different stacking aren't told apart.", "search": "The learned potential PET-MAD began 18 scans and 40 guesses with the bonds half made, and refined the lowest, which it also tried at 24 other places. Another learned potential climbed from 32 copies of the lowest tops. DFT tried 5 of the lowest paths, and a lower one may exist. Moves between sites and conformers are taken to be faster than the step. One calculator jumped between all these structures, which is the likely cause of any warning on its trajectory's energy.", "known_errors": ["Against 15 barriers of small molecules on Ru, Rh, Ir and NiAl, derived from measurements (three are those of functionals that match molecular beams, one of them RPBE), the mean absolute error was 0.41 eV (46% of the mean size) in rev-vdW-DF2, 0.50 (55%) in r²SCAN+rVV10, 0.35 (39%) in optB88-vdW and 0.16 (18%) in RPBE. On average rev-vdW-DF2 put the 7 from the gas 0.56 eV (77%) too low, the 5 splittings on the surface 0.29 eV (31%) too low and the 3 recombinations 0.28 eV (22%) too high. In rev-vdW-DF2, 29 differences between them of over 0.2 eV (0.87 on average) were 58% off, and 86% had the right sign. So rev-vdW-DF2 missed our pass mark (0.2 eV and 25%, with differences under 50% off and 85% right in sign). RPBE met it. Trends between faces are barely tested. No measured case had a halogen, a precursor or a large ligand, or was on Mo or a silicide.", "In all 26 whole reactions that were checked against tabulated enthalpies (of metal halides, carbonyls and RuO₄), all four methods put the way from the gaseous precursor to the film too far uphill, by a mean 1.6 to 1.9 eV a molecule (47% to 57% of the mean size). Their spread doesn't show this error, and how it's shared among the steps is unknown.", "A random 162 steps were searched again on PET-MAD alone, about three times as hard and from another seed. In rev-vdW-DF2 its top was over 0.1 eV lower (about 14% of a typical barrier) in 24, and that much higher in 11. Only 10 of the lower ones were converged saddles that lead to the products, and those were at most 0.5 eV lower.", "As a test of the program alone, VASP made r²SCAN+rVV10 single points on the same structures for 1099 steps of smaller fragments without spin. Its barriers differed from our DFT code's by a mean 0.004 eV (0.6% of their mean size), and by at most 0.03."], "outcome": "On the lowest proposed path DFT found no saddle, and its start relaxed straight to the products. The top is no stationary point: DFT relaxed it with its reacting coordinates held where PET-MAD's path was highest, and with springs on any other bond within the adsorbate that was about to part.", "top_above_the_reactants_eV": {"rev-vdW-DF2": 0.05, "r²SCAN+rVV10": 0.07, "optB88-vdW": 0.07, "RPBE": 0.01, "range": "0.06 eV, of values near zero (0.02 eV without RPBE)"}, "reaction_energy_eV": {"rev-vdW-DF2": -0.1, "r²SCAN+rVV10": -0.14, "optB88-vdW": -0.06, "RPBE": -0.41, "range": "0.35 eV, 197% of their mean size (0.08 eV without RPBE)", "signs": "agree"}, "rates": {"about": "By transition-state theory, at kT/h over the highest in free energy of the top and the two sides, with no tunnelling, diffusion or count of equivalent paths. Where two fragments meet, a constant is per site, and is to be multiplied by both coverages. The adsorbate's atoms vibrate harmonically on a rigid slab, with imaginary modes and those under 50 cm⁻¹ raised to that, which understates the entropy of what is loosely bound.", "°C": [200, 300, 400], "forward": {"rev-vdW-DF2_zero_point_change_to_the_top_eV": -0.01, "rev-vdW-DF2_prefactor_over_the_top_at_300_°C_per_s": "4.3e+12", "log10_rate_constant_per_s": {"rev-vdW-DF2": [12.2, 12.3, 12.3], "r²SCAN+rVV10": [12.0, 12.1, 12.2], "optB88-vdW": [12.0, 12.1, 12.2], "RPBE": [12.6, 12.6, 12.6], "range": [0.6, 0.5, 0.4], "range_without_RPBE": [0.2, 0.2, 0.1]}}, "backward": {"rev-vdW-DF2_zero_point_change_to_the_top_eV": -0.01, "rev-vdW-DF2_prefactor_over_the_top_at_300_°C_per_s": "9.3e+11", "log10_rate_constant_per_s": {"rev-vdW-DF2": [10.4, 10.7, 10.9], "r²SCAN+rVV10": [9.8, 10.2, 10.5], "optB88-vdW": [10.7, 10.9, 11.1], "RPBE": [7.5, 8.3, 8.9], "range": [3.2, 2.6, 2.2], "range_without_RPBE": [0.9, 0.7, 0.6]}}}, "in_rev-vdW-DF2": {"apart": {"Al(CH3CH(CH2)CH3)(Cp)*": "Al to 2 Al and 1 Zr; C to 1 Al", "Al(Cp)*": "Al to 4 Al and 1 Zr", "CH3CH(CH2)CH3*": "C to 1 Al"}, "along_the_path": {"top": {"eV_against_the_top_on_the_structures_mesh": 0.0, "parting_Al1–C2_Å": 2.84, "bonded": "Al to 4 Al and 1 Zr; C to 1 Al"}, "after": {"eV_against_the_top_on_the_structures_mesh": -0.05, "parting_Al1–C2_Å": 3.33, "bonded": "Al to 4 Al and 1 Zr; C to 1 Al"}}, "at_the_top": {"bonds_to_the_slab_Å": {"Al1–Zr(s)": [2.64], "Al1–Al(s)": [2.79, 2.89, 3.0, 3.01], "C2–Al(s)": [2.07]}, "own_bonds_Å": {"C2–C5": 1.54, "C5–C7": 1.53, "C5–C11": 1.53, "Al1–C15": 2.07, "C15–C17": 1.46, "C17–C19": 1.39, "C19–C21": 1.43, "C15–C23": 1.45, "C21–C23": 1.4}, "bader_charge_e": -0.91, "bader_charges_e": {"Al1": 0.57, "C2": -0.67, "C5": 0.08, "C7": 0.01, "C11": 0.02, "C15": -0.51, "C17": -0.13, "C19": -0.08, "C21": -0.13, "C23": -0.12}, "work_function_eV": {"clean": 4.21, "with_it": 3.96}, "d_band_centre_of_the_bonded_atoms_when_clean_eV": 1.24, "largest_move_of_a_slab_atom_Å": 0.27, "wavenumbers_cm-1": "22 32 39 58 64 73 99 109 124 136 163 193 203 232 238 279 373 403 423 530 573 584 630 735 751 762 800 817 819 854 886 902 929 937 968 974 990 1036 1047 1056 1098 1139 1149 1177 1234 1284 1301 1307 1347 1361 1366 1388 1398 1430 1435 1447 1450 1453 2825 2860 2889 2912 2926 2978 2987 2992 2995 3090 3106 3117 3124 3131", "structure_Å": "Al1 0.00 0.00 1.14; C2 2.46 0.86 2.27; H3 2.07 -0.13 2.60; H4 3.55 0.72 2.39; C5 2.02 1.96 3.26; H6 0.97 2.23 3.05; C7 2.86 3.23 3.07; H8 2.75 3.62 2.05; H9 3.93 3.01 3.25; H10 2.55 4.01 3.78; C11 2.12 1.47 4.71; H12 1.78 2.24 5.42; H13 1.53 0.56 4.88; H14 3.17 1.23 4.96; C15 -0.70 -0.44 3.04; H16 -0.33 0.36 3.67; C17 -0.13 -1.78 2.98; H18 0.89 -2.04 3.25; C19 -1.13 -2.66 2.56; H20 -1.01 -3.73 2.41; C21 -2.34 -1.93 2.37; H22 -3.30 -2.36 2.10; C23 -2.10 -0.58 2.67; H24 -2.82 0.23 2.66; Zr(s) 0.02 0.05 -1.50; Al(s) -0.10 2.66 0.03; Al(s) 2.34 1.22 0.24; Al(s) 0.12 -2.63 -0.31; Al(s) -2.40 -1.10 -0.28"}}, "notes": ["Whatever has over nine atoms other than H is in a wider cell than the rest. Each energy is taken against its own cell's clean slab."], "run_times": ["a search for a fragment's poses with the learned potential PET-MAD (164 atoms): 1,452 s on 16 vCPUs (AMD EPYC).", "a search for a step's saddles with the learned potential PET-MAD (164 atoms): 2,879 s on 16 vCPUs (Intel Xeon).", "rev-vdW-DF2 search for a saddle and its ends in our DFT code, with the learned potential PET-MAD choosing the steps, 2 runs (164 atoms): 1,031 to 3,556 s each on 16 vCPUs (Intel Xeon).", "rev-vdW-DF2 relaxation of a slab in our DFT code (140 atoms): 65 s on 16 vCPUs (AMD EPYC).", "rev-vdW-DF2 single point on a slab in our DFT code, with a search for lower electronic states, 3 runs (140 to 164 atoms): 54 to 387 s each on 16 vCPUs (AMD EPYC).", "r²SCAN+rVV10 single point on a slab in our DFT code, with a search for lower electronic states, 2 runs (140 to 164 atoms): 318 to 571 s each on 16 vCPUs (Intel Xeon).", "optB88-vdW single point on a slab in our DFT code, with a search for lower electronic states, 2 runs (140 to 164 atoms): 74 to 87 s each on 16 vCPUs (AMD EPYC, Intel Xeon).", "RPBE single point on a slab in our DFT code, with a search for lower electronic states, 2 runs (140 to 164 atoms): 33 to 83 s each on 16 vCPUs (AMD EPYC).", "searches for saddles and their ends with a learned potential, and not DFT (164 atoms): 39 s on one shared H100.", "rev-vdW-DF2 force constants of an adsorbate by finite differences in our DFT code, 4 runs (164 atoms): 1,042 to 1,594 s each on 16 vCPUs (AMD EPYC)."]}